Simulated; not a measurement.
{"formula": "Ca2AlSbO6", "space_group": "P2_1/c", "property": "surface energy and band edges", "of": {"face": "(0 0 1)", "terminations": ["2 O, with AlSb at 0.30 Å beneath it as cut", "Ca2O2, with 2 O at 1.60 Å beneath it as cut"]}, "method": {"name": "r²SCAN on a slab, with HSE06 for the band edges that are marked so", "program": "dft", "known_error": "In our tests on ten faces, ionisation energies were on average 0.4 eV off in HSE06 and 0.8 in r²SCAN, and up to 1.1 and 1.7 too low (MgO), and seven faces' affinities 0.3 and 0.4 eV off on average, and up to 0.9 and 1.2; the surface energy is untested."}, "notes": ["The band edges are the crystal's own, and leave out the face's states in the gap, which either side may hold.", "The cut breaks 20.7 Ca–O (2.36 to 2.67 Å), 3.4 Al–O (1.92 Å) and 3.4 Sb–O (1.98 Å) bonds per nm², for the two new faces together.", "The slab's two sides differ, so its energy and stress are their means, and any pair of numbers is in the order of the terminations.", "The slab is bare and stoichiometric. A learned potential (PET-OMat) chose its cut and starting positions, from which r²SCAN relaxed it, with its middle held. A reconstruction may have been missed.", "The values leave out spin–orbit coupling.", "The remaining notes are on the crystal's structure and ground state.", "The gap in r²SCAN is typically 20 to 30% too narrow, by our tests."], "values": {"mean_surface_energy_J_per_m2": 1.5, "ionisation_energy_eV": [6.72, 4.82], "electron_affinity_eV": [2.59, 0.69], "ionisation_energy_hse06_eV": [7.43, 5.54], "electron_affinity_hse06_eV": [2.28, 0.39], "filled_surface_states_above_valence_top_eV": 0.52, "empty_surface_states_below_conduction_bottom_eV": 1.65, "mean_tensile_surface_stress_averaged_over_directions_N_per_m": 2.3, "outer_atoms_move_out_from_slab_middle_A": [{"O": -0.03}, {"O": 0.02, "Ca": -0.15}]}, "structure": {"cell": {"a": 5.354, "b": 5.417, "c": 9.285, "beta": 125.07}, "sites": [["Ca", "4e", 0.2407, 0.0394, 0.7493], ["Al", "2a", 0, 0, 0], ["Sb", "2d", 0.5, 0, 0.5], ["O", "4e", 0.1662, 0.2148, 0.4601], ["O", "4e", 0.2464, 0.7075, 0.4603], ["O", "4e", 0.322, 0.0185, 0.2457]], "relaxed_in": "r²SCAN", "starting_structure": "a calculated one from the Alexandria database", "slab": {"atoms": 60, "thickness_A": 22.8, "surface_cell": {"a": 5.35, "b": 5.42, "gamma": 90.0}}}, "ground_state": {"method": "r²SCAN", "program": "dft", "energy_above_hull_meV_per_atom": 0, "magnetic_order": "none"}, "run_times": {"this_property": ["The learned potential PET-OMat, first guess at the structure, which DFT may not use (20 atoms): 15 s on 4 vCPUs (AMD EPYC).", "The learned potential PET-OMat, screening and relaxations of candidate slabs, 3 runs (at most 128 atoms): from 92 s (1 face) to 11 min (14 faces) on 16 vCPUs (Intel Xeon), summing to 14 min.", "r²SCAN single point, 8 runs (cell with vacuum): from 15 s (40 atoms, 12 k-points) to 29 s (60 atoms, 16 k-points) on 16 vCPUs, summing to 2.9 min.", "r²SCAN single point, 5 runs: from 13 s (20 atoms, 60 k-points) to 33 s (40 atoms, 6 k-points, cell with vacuum) on 4 vCPUs, summing to 1.8 min.", "r²SCAN relaxation in a fixed cell, 6 runs (9 k-points, cell with vacuum): from 18 s (40 atoms, 5 steps) to 30 s (60 atoms, 6 steps) on 16 vCPUs (AMD EPYC), summing to 2.4 min.", "r²SCAN single point with band energies, 3 runs (60 atoms, cell with vacuum): from 65 s (12 k-points, bands at 22 k-points) to 1.8 min (16 k-points, bands at 38 k-points) on 16 vCPUs (AMD EPYC), summing to 4.0 min.", "r²SCAN single point with band energies, 2 runs (20 atoms, bands at 1 k-point): 10 s (24 k-points) and 11 s (36 k-points) on 4 vCPUs (AMD EPYC).", "HSE06 single point, 4 runs: from 12 s (20 atoms, 24 k-points) to 53 s (40 atoms, 9 k-points, cell with vacuum) on 16 vCPUs (AMD EPYC), summing to 2.5 min.", "Together these used 7.1 vCPU-hours.", "These runs were for 3 cuts of its faces together."]}}